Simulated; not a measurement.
{"formula": "Ti6O", "space_group": "P-31m", "property": "shifts of the vibrations at Γ with pressure", "method": {"name": "harmonic modes at Γ, from force constants by perturbation theory in r²SCAN, in cells with 2% less and more volume, with the shape and atoms relaxed", "program": "The DFT code, with our own scripts for the modes and their slopes", "known_error": "In our only test on a metal, Sb, the slope was nearly twice the measured one, while in 14 insulators without moments, half of 62 measured slopes, all under 10 cm⁻¹ per GPa, were met within 0.4."}, "notes": ["A Grüneisen parameter is −d ln ν/d ln V, and a slope is that times the frequency over the bulk modulus, both at zero pressure and 0 K.", "In our tests, two codes' Grüneisen parameters differed by up to 0.15 for lines above 170 cm⁻¹, and mostly by up to 0.4 for those from 90 to 150, and none under 90 was compared. For a line near 90 cm⁻¹ that pressure softens fast, they were −5.9 and −4.4.", "The k-points can move a metal's low modes far: in our tests a denser mesh raised one by half in one metal, and made a large imaginary one real in another.", "The remaining notes are on the crystal's structure and ground state.", "A real form can lie above another if it is made at high pressure or temperature. DFT can also misrank two forms, as r²SCAN puts rutile above anatase, and hcp Co above bcc."], "caution": "Some of these results are doubtful; see the notes after them.", "structure": {"cell": {"a": 5.104, "c": 4.724}, "sites": [["Ti", "6k", 0.3305, 0, 0.2604], ["O", "1a", 0, 0, 0]], "relaxed_in": "r²SCAN", "starting_structure": "a calculated one from the Materials Project"}, "values": {"highest_mode_slope_cm-1_per_GPa": 5.6, "highest_mode_gruneisen_parameter": 1.59, "least_gruneisen_parameter_of_modes_from_50_cm-1": 0.6, "modes": [{"frequency_cm-1": 156, "symmetry": "Eg", "allowed_in": "Raman", "gruneisen_parameter": 0.6, "slope_cm-1_per_GPa": 0.6, "kinetic_energy_and_motion": "Ti 100%; turns Ti₆O groups"}, {"frequency_cm-1": 186, "symmetry": "Eu", "allowed_in": "infrared", "gruneisen_parameter": 0.79, "slope_cm-1_per_GPa": 1.0, "kinetic_energy_and_motion": "Ti 90%; bends Ti₆O groups"}, {"frequency_cm-1": 204, "symmetry": "Eg", "allowed_in": "Raman", "gruneisen_parameter": 1.4, "slope_cm-1_per_GPa": 2.0, "kinetic_energy_and_motion": "Ti 100%; bends Ti₆O groups"}, {"frequency_cm-1": 237, "symmetry": "Eu", "allowed_in": "infrared", "gruneisen_parameter": 1.26, "slope_cm-1_per_GPa": 2.1, "kinetic_energy_and_motion": "Ti 100%; bends Ti₆O groups"}, {"frequency_cm-1": 238, "symmetry": "A2g", "allowed_in": "neither Raman nor infrared", "gruneisen_parameter": 1.45, "slope_cm-1_per_GPa": 2.4, "kinetic_energy_and_motion": "Ti 100%; turns Ti₆O groups"}, {"frequency_cm-1": 261, "symmetry": "A1g", "allowed_in": "Raman", "gruneisen_parameter": 1.96, "slope_cm-1_per_GPa": 3.6, "kinetic_energy_and_motion": "Ti 100%; bends Ti₆O groups"}, {"frequency_cm-1": 270, "symmetry": "Eg", "allowed_in": "Raman", "gruneisen_parameter": 1.87, "slope_cm-1_per_GPa": 3.6, "kinetic_energy_and_motion": "Ti 100%; stretches Ti–O antisymmetrically"}, {"frequency_cm-1": 284, "symmetry": "A2u", "allowed_in": "infrared", "gruneisen_parameter": 0.83, "slope_cm-1_per_GPa": 1.7, "kinetic_energy_and_motion": "Ti 94%; bends Ti₆O groups"}, {"frequency_cm-1": 287, "symmetry": "A1u", "allowed_in": "neither Raman nor infrared", "gruneisen_parameter": 1.54, "slope_cm-1_per_GPa": 3.1, "kinetic_energy_and_motion": "Ti 100%; bends Ti₆O groups"}, {"frequency_cm-1": 358, "symmetry": "A1g", "allowed_in": "Raman", "gruneisen_parameter": 1.38, "slope_cm-1_per_GPa": 3.5, "kinetic_energy_and_motion": "Ti 100%; stretches Ti–O symmetrically"}, {"frequency_cm-1": 479, "symmetry": "Eu", "allowed_in": "infrared", "gruneisen_parameter": 1.67, "slope_cm-1_per_GPa": 5.7, "kinetic_energy_and_motion": "O 84%, Ti 16%; stretches Ti–O antisymmetrically"}, {"frequency_cm-1": 503, "symmetry": "A2u", "allowed_in": "infrared", "gruneisen_parameter": 1.59, "slope_cm-1_per_GPa": 5.6, "kinetic_energy_and_motion": "O 89%; stretches Ti–O antisymmetrically"}], "bulk_modulus_GPa": 142, "percent_change_of_axes_for_1_percent_of_volume": {"a": 0.34, "c": 0.31}}, "ground_state": {"method": "r²SCAN", "program": "dft", "energy_above_hull_meV_per_atom": 12, "magnetic_order": "none"}, "notes_on_the_results": {"notes": ["If it's really a metal, free electrons largely hide the infrared lines.", "A separate calculation of its harmonic spectrum, by frozen waves, found no imaginary mode at its own wavevectors.", "The remaining notes are on the crystal's structure and ground state.", "The crystal lies 12 meV per atom above another structure of this formula, a measured one (COD 1529015) in space group P-31c."]}, "run_times": {"this_property": ["r²SCAN relaxation in a fixed cell, 5 runs (7 atoms, 1,100 k-points): from 10 s (2 steps) to 11 s (3 steps) on 16 vCPUs (AMD EPYC), summing to 52 s.", "r²SCAN DFPT Γ-point phonons with their ground state, 3 runs (7 atoms, 1,100 k-points): 6.0 to 6.2 min each on 16 vCPUs (AMD EPYC), summing to 18 min.", "Together these used 5.1 vCPU-hours."]}}